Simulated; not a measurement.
{"formula": "CrTa2O6", "space_group": "C2/m", "property": "relaxed structure and formation energy", "method": {"name": "r²SCAN+U (U = 1 eV on Cr)", "program": "dft", "known_error": "On oxides and halides with a U in our tests, it missed measured formation enthalpies by 0.03 eV per atom and volumes by 1% on average. Its competing phases and elements may have used any of our builds. Put on one zero, their energies agreed within 0.13 meV per atom in nine of ten, but about one magnetic run in fifty ended in another state."}, "notes": ["A learned potential took the relaxation's first steps, and DFT finished it. No distortion of lower symmetry was looked for, except any that an order of spins or orbitals brings, so the crystal may be unstable against one.", "The values with spin–orbit coupling rest on a further run, with no atom moved and the spins started along c. All the others leave it out.", "The hull is built from a list of measured and predicted phases of these elements, in the same method. Most of those were relaxed by a learned potential and then loosely by DFT, which in a few left the potential's cell as it was.", "The energies of the metals with a U, and of O₂, F₂ and Cl₂, each have a shift that is fitted to measured formation enthalpies.", "A label such as O1 counts that element's sites, in the structure's order.", "The formation energy is relative to Cr's fitted energy, bcc Ta and O₂'s fitted energy.", "Its gap is called direct or indirect in the zone of the magnetic cell, which is twice as large as the crystal's primitive cell and folds its bands.", "In our tests on oxides, the gap in r²SCAN with a U missed measured ones by 0.5 eV on average, and was about as often too wide as too narrow.", "r²SCAN+U can choose the wrong magnetic order, or give one to a crystal that really has none."], "caution": "Some of these results are doubtful; see the notes after them.", "structure": {"cell": {"a": 9.839, "b": 3.787, "c": 6.642, "beta": 115.02}, "sites": [["Cr", "2a", 0, 0, 0], ["Ta", "4i", 0.1823, 0, 0.6421], ["O", "4i", 0.014, 0, 0.7052], ["O", "4i", 0.3023, 0, 0.431], ["O", "4i", 0.3466, 0, 0.9045]], "relaxed_in": "r²SCAN+U (U = 1 eV on Cr)", "before_relaxation": {"source": "a calculated one from the Alexandria database", "space_group": "C2/m", "cell": {"a": 9.969, "b": 3.827, "c": 6.777, "beta": 115.14}, "sites": [["Cr", "2a", 0, 0, 0], ["Ta", "4i", 0.1818, 0, 0.6393], ["O", "4i", 0.0157, 0, 0.7049], ["O", "4i", 0.3023, 0, 0.4316], ["O", "4i", 0.3454, 0, 0.8997]]}}, "values": {"formation_energy_eV_per_atom": -2.862, "energy_above_hull_meV_per_atom": 72, "band_gap_eV": 1.6, "gap_is_direct": true, "least_direct_gap_eV": 1.6, "density_g_per_cm3": 7.55, "volume_Å3_per_atom": 12.46, "magnetic_order": "antiferromagnetic", "kind_of_order_is_decided_in_this_method": true, "net_moment_μB_per_formula_unit": 0.0, "formation_energy_with_spin_orbit_eV_per_atom": -2.859, "band_gap_with_spin_orbit_eV": 1.58, "dimensions_of_bonding": 3, "is_polar": false, "nearest_neighbours_Å": {"Ta–O": 1.81, "Cr–O": 2.02}, "neighbours": {"Cr": "6 O (2 at 2.02 and 4 at 2.34 Å, the nearest two 180° apart) [CrO₆ octahedron, uneven bonds, angles 72 to 108°]", "Ta": "6 O at 1.81 to 2.30 Å [TaO₆ octahedron, uneven bonds, angles 74 to 107°]", "O1": "2 Ta at 1.87 and 2.30 Å and 1 Cr at 2.02 Å", "O2": "3 Ta (2 at 1.98 and 1 at 2.18 Å)", "O3": "1 Ta at 1.81 Å and 2 Cr at 2.34 Å"}, "shortest_distances_of_other_pairs_Å": {"Ta–Ta": 3.27, "Cr–Ta": 3.53, "Cr–Cr": 3.79}, "lowest_mixture_of_other_formulas": [{"formula": "Ta2O5", "space_group": "C2/c", "share_of_atoms": 0.518, "formation_energy_eV_per_atom": -3.196, "structure_is_by_analogy": true}, {"formula": "CrTaO4", "space_group": "I4_1md", "share_of_atoms": 0.444, "formation_energy_eV_per_atom": -2.875, "structure_is_from": "the Materials Project"}, {"formula": "Cr", "share_of_atoms": 0.037}], "energy_above_that_mixture_meV_per_atom": 72}, "measured": ["Measured on Ta2CrO6 (P21/c): volume 11.64 Å³/atom (diffraction)."], "notes_on_the_results": {"notes": ["Through its 6 O, Cr shares edges with 2 Cr, and corners with 8 Ta. Through its 6 O, Ta shares edges with 3 Ta, and corners with 4 Cr and 2 Ta (Ta–O–Ta 147°).", "Another structure of this formula, one from the Materials Project in space group P-1, lies 50 meV per atom below the crystal. That structure has a formation energy of −2.913 eV per atom and 11.6 Å³ per atom, and is listed with 36 atoms in its primitive cell. On its own mesh of k-points, that structure's gap is 0.4 eV in r²SCAN+U (a full calculation may find another magnetic order, and a gap that differs by about 1 eV).", "Another structure of this formula, one from the Materials Project in space group P4_2/mnm, lies 46 meV per atom below the crystal.", "The lowest calculated mixture of competing phases rests on the fitted energy of Cr, with which that metal's compounds are usually off by 0.1 eV for each of its atoms, and seldom by over 0.3. Alloys and other metal-rich compounds of Cr are left out in r²SCAN+U, and one of them might lower the mixture.", "Occupations of the d shells' natural orbitals, out of 1 for each spin, with U = 1 eV on Cr: Cr, majority 0.99, 0.98 × 2, 0.95, 0.21 and minority 0.14, 0.07, 0.05, 0.04, 0.02.", "The electrons with a U may settle in several states, and this is the lowest that a search found in this cell."]}, "run_times": {"relaxation_and_ground_state": ["The learned potential PET-OMat, first guess at the structure, which DFT may not use (9 atoms): 10 s on 4 vCPUs (Intel Xeon).", "r²SCAN+U single point, 16 runs (spin-polarised): from 9 s (9 atoms, 72 k-points, light settings) to 20 s (18 atoms, 36 k-points, light settings) on 4 vCPUs (Intel Xeon), summing to 3.4 min.", "r²SCAN+U single point, 7 runs (spin-polarised): from 9 s (9 atoms, 384 k-points) to 26 s (36 atoms, 100 k-points) on 16 vCPUs, summing to 1.7 min.", "r²SCAN+U search for the lowest filling of the orbitals, 2 runs (spin-polarised, light settings): 9 s (9 atoms, 30 k-points) and 12 s (18 atoms, 15 k-points) on 4 vCPUs (Intel Xeon).", "r²SCAN+U relaxation (9 atoms, 100 k-points, spin-polarised, 7 steps): 20 s on 16 vCPUs (Intel Xeon).", "r²SCAN+U single point with band energies, 3 runs (18 atoms, 200 k-points, spin-polarised): from 15 s (bands at 43 k-points) to 22 s (bands at 104 k-points) on 16 vCPUs (Intel Xeon), summing to 52 s.", "r²SCAN+U single point with band energies (18 atoms, 36 k-points, bands at 12 k-points, spin-polarised): 15 s on 4 vCPUs (Intel Xeon).", "r²SCAN+U+SOC single point with band energies (18 atoms, 36 k-points, bands at 12 k-points): 43 s on 16 vCPUs (Intel Xeon).", "Together these used 74 vCPU-minutes."]}}